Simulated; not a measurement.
{"formula": "SbSeI", "space_group": "Pnma", "property": "the phonon spectrum, its stability, and the vibrational entropy and zero-point energy", "method": {"name": "harmonic phonons, starting from the crystal as relaxed in r²SCAN+rVV10", "program": "dft", "settings": {"functional": "PBEsol"}, "run_in": "PBEsol", "as_run": ["The crystal was first relaxed again in that method, from 32.00 to 30.85 Å³ per atom. That method has no dispersion forces, so the low modes that move whole layers, chains or molecules are unsure.", "The LO–TO splitting is from Born charges and ε∞ found by perturbation theory with PBEsol."], "by_quantity": ["standard entropy: PBEsol, harmonic, at 298 K, on the crystal relaxed again in that", "heat capacity: PBEsol, harmonic, at constant volume, at 298 K, on the crystal relaxed again in that", "highest phonon at Γ without LO–TO splitting: PBEsol, harmonic, on the crystal relaxed again in that"], "in_general": "Force constants come from frozen waves, after relaxing the crystal again if the functional is another, and the LO–TO splitting from Born charges. Anharmonicity is left out, so a structure that heat keeps stable can have imaginary modes. Soft modes depend strongly on the cell, and therefore on the functional. Nine in ten simple crystals' entropies lie within 6% of measured ones (76 tests; CRC Handbook; Robie and Hemingway, 1995). The DFT code gives the forces and Born charges. Our own scripts find the force constants and frequencies at the calculated wavevectors. phonopy interpolates between them, and the scripts sum over its modes."}, "notes": ["Dispersion: every mode's frequency in cm⁻¹ along three lines from Γ, in the reciprocal axes of the conventional cell, up to the wave that doubles the primitive cell. A point with * is interpolated. At ζ = 0 the modes have the field of a long wave along that line. On a superlattice under 10 Å across, a low mode with * can be off by half or more, as one was in HfVGe."], "caution": "Some of these results are doubtful; see the notes after them.", "structure": {"cell": {"a": 8.835, "b": 4.141, "c": 10.497}, "sites": [["Sb", "4c", 0.1154, 0.25, 0.1293], ["Se", "4c", 0.3357, 0.25, 0.4537], ["I", "4c", 0.015, 0.25, 0.6741]], "relaxed_in": "r²SCAN+rVV10", "starting_structure": "a measured one from the Crystallography Open Database"}, "values": {"has_no_imaginary_phonon_by_PBEsol": true, "lowest_optical_phonon_at_Γ_(negative_if_imaginary)_by_PBEsol_in_cm⁻¹": 25, "highest_phonon_at_Γ_without_the_LO_shift_by_PBEsol_in_cm⁻¹": 207, "lowest_phonon_among_the_waves_that_double_the_cell_(negative_if_imaginary)_by_PBEsol_in_cm⁻¹": 18, "most_imaginary_phonon_(negative_or_0_if_there_is_none)_by_PBEsol_in_cm⁻¹": 0, "top_of_the_phonon_spectrum_by_PBEsol_in_cm⁻¹": 211, "mean_phonon_frequency_by_PBEsol_in_cm⁻¹": 102, "ratio_of_the_lowest_phonon_gap's_upper_edge_to_its_lower_(1_if_there_is_no_gap)_by_PBEsol": 1.07, "zero-point_energy_by_PBEsol_in_meV_per_atom": 19.0, "vibrational_entropy_at_298_K_by_PBEsol_in_J/(K·mol_of_atoms)": 47.0, "harmonic_heat_capacity_at_298_K_by_PBEsol_in_J/(K·mol_of_atoms)": 24.3}, "notes_on_the_results": {"notes": ["Harmonic phonons with PBEsol, by frozen waves at 8 distinct wavevectors, interpolated by phonopy from a superlattice that is at least 8 Å across. The crystal was first relaxed again in that method, from 32.00 to 30.85 Å³ per atom. That method has no dispersion forces, so the low modes that move whole layers, chains or molecules are unsure. The LO–TO splitting is from Born charges and ε∞ found by perturbation theory with PBEsol.", "Structure in PBEsol: {\"group\": \"Pnma\", \"cell\": {\"a\": 8.622, \"b\": 4.094, \"c\": 10.485}, \"sites\": [[\"Sb\", \"4c\", 0.1193, 0.25, 0.1294], [\"Se\", \"4c\", 0.3307, 0.25, 0.4537], [\"I\", \"4c\", 0.0219, 0.25, 0.676]]} Neighbours: Sb has 3 Se (1 at 2.64 and 2 at 2.79 Å) and 4 I (2 at 3.14 and 2 at 3.74 Å). Se has 3 Sb (1 at 2.64 and 2 at 2.79 Å). I has 4 Sb (2 at 3.14 and 2 at 3.74 Å, the nearest two 81° apart). The shortest Sb–Sb distance is 3.97 Å.", "Stability: no mode is imaginary at the wavevectors that were calculated. Between them the interpolation dips to 10i cm⁻¹ in a few modes, which is probably its own error. Calculated directly at q = (0, 1/8, 0), where it gave 10i, the lowest mode is 11 cm⁻¹. Here q is in the reciprocal axes of the conventional cell.", "At Γ the optical modes are at 25, 30, 40, 44, 45, 52, 54, 55, 56, 57, 60, 63, 68, 72, 77, 93, 97, 100, 102, 111, 119, 128, 130, 138, 140, 169, 175, 180, 183, 201, 206, 206 and 207 cm⁻¹. That is without the field of a longitudinal wave, with which the highest is 211 cm⁻¹. No mode elsewhere is higher.", "On the zone's boundary, where a wave doubles the cell, the lowest mode at each point is 18 cm⁻¹ at q = (1/2, 0, 0), 18 cm⁻¹ at q = (0, 0, 1/2), 19 cm⁻¹ at q = (1/2, 0, 1/2), 46 cm⁻¹ at q = (1/2, 1/2, 0), 46 cm⁻¹ at q = (1/2, 1/2, 1/2), 46 cm⁻¹ at q = (0, 1/2, 0) and 47 cm⁻¹ at q = (0, 1/2, 1/2). The softest has 48% of its kinetic energy on Sb, 29% on I and 23% on Se, and moves the atoms mostly along b. Sb moves furthest.", "Branches, with each element's share of their kinetic energy: 24 from 0 to 119 cm⁻¹ (49% I, 35% Sb, 16% Se); 8 from 128 to 188 cm⁻¹ (71% Se, 28% Sb); 4 from 200 to 211 cm⁻¹ (65% Se, 35% Sb). The widest gap between them spans 12 cm⁻¹. The lowest gap runs from 119 to 128 cm⁻¹, and the frequency of its upper edge is 1.07 times that of its lower edge.", "The mean frequency is 102 cm⁻¹. By element it is 100 for Sb, 138 for Se and 68 for I. At 298 K the root-mean-square displacement along one axis, averaged over all directions, is 0.206 Å for Sb, 0.189 Å for Se and 0.193 Å for I. No displacement here counts as a value, and each may be far off, since they rest on the longest waves, which the interpolation makes too soft.", "The zero-point energy is 19.0 meV per atom, and the vibrational free energy, with it, is −66 meV per atom at 298 K, −243 at 600 K and −538 at 1000 K. At 298 K the entropy is 47.0 and the heat capacity at constant volume 24.3 J/(K·mol of atoms), which is 97% of 3R. These leave out anharmonicity and thermal expansion.", "Along (ζ, 0, 0), ζ = 0: 0 (×3), 25, 31, 40, 44, 45, 52, 54, 55, 56, 57, 60, 63, 72, 72, 77, 93, 97, 100, 106, 111, 119, 128, 130, 138, 140, 169, 175, 181, 183, 201, 206 (×2), 211; ζ = 1/4*: 10, 11, 19, 23, 29, 40, 41, 47, 52, 54, 56, 56, 59, 59, 62, 70, 73, 76, 93, 94, 104, 106, 112, 117, 128, 130, 138, 140, 171, 176, 180, 181, 202, 205, 208, 211; ζ = 1/2: 18 (×2), 21 (×2), 34 (×2), 45 (×2), 53 (×2), 57 (×2), 60 (×2), 65 (×2), 74 (×2), 92 (×2), 106 (×2), 115 (×2), 129 (×2), 139 (×2), 175 (×2), 179 (×2), 203 (×2), 210 (×2).", "Along (0, ζ, 0), ζ = 0: 0 (×3), 25, 30, 40, 44, 45, 52, 55, 56, 57, 60, 63, 68, 72, 77, 93, 97, 97, 100, 102, 111, 119, 130, 138, 140, 169, 174, 175, 180, 183, 201, 206 (×2), 207; ζ = 1/4*: 20, 29, 40, 42, 43, 47, 52, 56, 57, 60, 65, 69, 69, 74, 74, 81, 87, 91, 94, 99 (×2), 103, 105, 109, 142, 143, 144, 155, 159, 163, 163, 172, 200, 204, 204, 205; ζ = 1/2: 46 (×2), 50 (×2), 50 (×2), 51 (×2), 57 (×2), 66 (×2), 71 (×2), 73 (×2), 83 (×2), 88 (×2), 109 (×2), 110 (×2), 141 (×2), 142 (×2), 150 (×2), 164 (×2), 201 (×2), 204 (×2).", "Along (0, 0, ζ), ζ = 0: 0 (×3), 25, 30, 40, 45, 50, 52, 54, 55, 56, 58, 60, 63, 68, 72, 77, 93, 100, 102, 111, 112, 119, 128, 130, 138, 140, 169, 180, 183, 188, 201, 206, 207, 209; ζ = 1/4*: 10, 12, 14, 24, 31, 34, 47, 52, 54, 54, 56, 57, 57, 59, 63, 66, 72, 76, 93, 96, 106, 110, 113, 118, 128, 129, 138, 140, 170, 177, 186, 188, 202, 205, 208, 209; ζ = 1/2: 18 (×2), 20 (×2), 30 (×2), 52 (×2), 53 (×2), 56 (×2), 61 (×2), 62 (×2), 73 (×2), 93 (×2), 109 (×2), 116 (×2), 129 (×2), 139 (×2), 172 (×2), 188 (×2), 203 (×2), 208 (×2)."], "on_the_method": {"caveats": ["Harmonic phonons with PBEsol, by frozen waves at 8 distinct wavevectors, interpolated by phonopy from a superlattice that is at least 8 Å across. The crystal was first relaxed again in that method, from 32.00 to 30.85 Å³ per atom. That method has no dispersion forces, so the low modes that move whole layers, chains or molecules are unsure.", "Stability: no mode is imaginary at the wavevectors that were calculated. Between them the interpolation dips to 10i cm⁻¹ in a few modes, which is probably its own error."]}}, "run_times": {"this_calculation": ["PBEsol single point, 15 runs (12 atoms): from 14 s (36 k-points) to 46 s (64 k-points) on 4 vCPUs (Intel Xeon), summing to 9.8 min.", "PBEsol single point, 43 runs: from 12 s (24 atoms, 32 k-points) to 10 min (96 atoms, 12 k-points) on 16 vCPUs, summing to 46 min.", "PBEsol relaxation (12 atoms, 36 k-points, 9 steps): 2.1 min on 4 vCPUs (Intel Xeon).", "PBEsol relaxation (12 atoms, 120 k-points, 6 steps): 19 s on 16 vCPUs (AMD EPYC).", "PBEsol single point with band energies, 4 runs (12 atoms, 36 k-points): from 19 s (bands at 17 k-points) to 48 s (bands at 68 k-points) on 4 vCPUs (Intel Xeon), summing to 2.4 min.", "PBEsol DFPT permittivity and Born charges with their ground state (12 atoms, 72 k-points, 1,600-point k-mesh for the field's response in a reduced basis): 2.5 min on 16 vCPUs (AMD EPYC).", "phonopy, phonon spectrum and thermal properties from given force constants (12 atoms): 2 s on 4 vCPUs (AMD EPYC).", "phonopy, phonon dispersion from given force constants (12 atoms): 2 s on 4 vCPUs (AMD EPYC).", "Together these used 14 vCPU-hours."]}}